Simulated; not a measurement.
{"formula": "Sr3AlSb3", "space_group": "Cmce", "property": "large polarons", "method": {"name": "r²SCAN+rVV10, by Fröhlich's model and Feynman's solution of it, from the band masses, the Born charges and the vibrations at Γ, with the response to a field in r²SCAN", "program": "dft", "known_error": "In our tests on six simple semiconductors and halides, the electrons' coupling lay within 20% of the value that follows from measurements in five (listed by Devreese, arXiv:cond-mat/0004497) and was half of it in CuCl (whose measured phonon we took from memory), and holes, edges of d or f bands and compounds of Pb, Bi or Po weren't tested."}, "notes": ["Spin–orbit coupling is left out. Where an edge is made of the levels of Sb, other than s levels, it can change that carrier's mass severalfold, and the other values change with the mass.", "Masses are in electron masses, at the polar phonons' energy from each band edge, and α is the Fröhlich coupling. The model leaves out short-range forces, which can trap a carrier whatever its α.", "The remaining notes are on the crystal's structure and ground state.", "Without spin–orbit coupling, a narrow gap in r²SCAN+rVV10 of a compound of Sb, Te, Hg or Tl can be too wide as well as too narrow.", "With spin–orbit coupling a gap in r²SCAN+rVV10 is usually too narrow, so it needn't be nearer the real one than the gap without."], "caution": "Some of these results are doubtful; see the notes after them.", "structure": {"cell": {"a": 20.419, "b": 6.906, "c": 13.525}, "sites": [["Sr", "8f", 0, 0.1888, 0.1466], ["Sr", "16g", 0.1758, 0.1968, 0.8702], ["Al", "8d", 0.4138, 0, 0], ["Sb", "8f", 0, 0.2126, 0.3929], ["Sb", "16g", 0.1605, 0.2114, 0.6223]], "relaxed_in": "r²SCAN+rVV10", "starting_structure": "a calculated one from the Materials Project"}, "values": {"electron_frohlich_coupling": 0.85, "electron_polaron_binding_meV": 17, "electron_polaron_mass_m_e": 0.53, "hole_frohlich_coupling": 0.962, "hole_polaron_binding_meV": 19, "hole_polaron_mass_m_e": 0.67, "mean_longitudinal_polar_phonon_meV": 20}, "ground_state": {"method": "r²SCAN+rVV10", "program": "dft", "energy_above_hull_meV_per_atom": 0, "magnetic_order": "none"}, "notes_on_the_results": {"notes": ["ε∞ is 9.01 and ε₀ is 15.7, and 1/ε∞ − 1/ε₀, as a mean over directions, is 0.0472. The longitudinal polar modes that screen most lie between 15 and 37 meV.", "Electrons, at Γ: the conductivity mass is 0.46, and α uses ⟨√m⟩² = 0.45. Summed over the polar modes, α is 0.85, and with a mean phonon of 20 meV the length √(ħ/2mω) is 20.7 Å. The polaron is bound by 16.8 meV, and its mass is 0.53.", "Holes, at Γ: the conductivity mass is 0.54, and α uses ⟨√m⟩² = 0.58. Summed over the polar modes, α is 0.96, and with a mean phonon of 20 meV the length √(ħ/2mω) is 18.3 Å. The polaron is bound by 19.1 meV, and its mass is 0.67. With the band's anisotropy, the coupling adds to the polaron's mass, to first order, as α = 1.24 would in a round band. By direction and band, the masses run from about 0.16 to 1.4 or more, so one mass stands for them only roughly.", "Each band within 0.12 eV of an edge is calculated out to 0.4 Å⁻¹ from it, and interpolated smoothly between the calculated directions. The conductivity mass is from the carriers' mean squared speed in those bands, by Boltzmann's weights. Their kT is set to two fifths of the phonons' energy, so that a parabolic band's current would be carried at that energy.", "For the coupling and the range of masses, a band is taken as a parabola in each direction, which understates α and the polaron's mass where it flattens further out. Where it doesn't reach the phonons' energy, the parabola is fitted where it comes nearest to that, and is rough. In the coupling, a split-off band counts by its Boltzmann factor at 300 K, or is left out if it's over 0.04 eV away and flat in some direction. A polaron's mass is the conductivity mass times the factor that Feynman's whole solution gives for the ellipsoid that best fits its band.", "With so narrow a calculated gap, ε∞ and a light band's mass can be far off, and the polarons' values with them.", "The remaining notes are on the crystal's structure and ground state.", "The ground state's band edges weren't searched for again with spin–orbit coupling, so its gap with that may be too wide."]}, "run_times": {"this_property": ["r²SCAN+rVV10 finite-difference Γ-point phonons with their ground state (28 atoms, 48 k-points): 25 s on one H100 GPU.", "r²SCAN DFPT permittivity and Born charges with their ground state (28 atoms, 48 k-points, further k-points of its own for the field's response): 12 s on one H100 GPU.", "r²SCAN+rVV10 single point with band energies (28 atoms, 45 k-points, bands at 56 k-points): 4 s on one H100 GPU.", "Together these used 40 s of an H100."]}}